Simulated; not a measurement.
{"formula": "Mg2Rh3Sn2", "space_group": "R-3m", "property": "relaxed structure and formation energy", "method": {"name": "r²SCAN", "program": "dft", "known_error": "On alloys and other crystals with few anions or none in our tests, it missed measured formation enthalpies by 0.05 eV per atom and volumes by 1.5% on average. Its competing phases and elements may have used any of our builds. Put on one zero, their energies agreed within 0.13 meV per atom in nine of ten, but about one magnetic run in fifty ended in another state."}, "notes": ["A learned potential took the relaxation's first steps, and DFT finished it. No distortion of lower symmetry was looked for, except any that an order of spins or orbitals brings, so the crystal may be unstable against one.", "The values with spin–orbit coupling rest on a further run, with no atom moved. All the others leave it out.", "The hull is built from a list of measured and predicted phases of these elements, in the same method. Most of those were relaxed by a learned potential and then loosely by DFT, which in a few left the potential's cell as it was.", "In our tests the cohesive energies of 22 transition metals missed by 0.4 eV per atom on average, and a compound carries its elements' errors in proportion.", "The states at the Fermi level are averaged over about 0.1 eV.", "A label such as Rh1 counts that element's sites, in the structure's order.", "The formation energy is relative to hcp Mg, fcc Rh and grey Sn.", "r²SCAN puts grey tin, the reference for Sn, about 0.1 eV per atom too far below white tin, the metal (against the real difference in Mehl et al., arXiv:2010.07168). So a metal's formation energy can be about 0.1 eV too high for each Sn atom, as our fit to measured intermetallics also finds, with a wide scatter. That changes its energy above the hull only where elemental Sn is a competing phase."], "structure": {"cell": {"a": 4.49, "c": 21.172}, "sites": [["Mg", "6c", 0, 0, 0.1309], ["Rh", "3a", 0, 0, 0], ["Rh", "6c", 0, 0, 0.2609], ["Sn", "6c", 0, 0, 0.3894]], "relaxed_in": "r²SCAN", "before_relaxation": {"source": "a calculated one from the Alexandria database", "space_group": "R-3m", "cell": {"a": 4.532, "c": 21.256}, "sites": [["Mg", "6c", 0, 0, 0.1313], ["Rh", "3a", 0, 0, 0], ["Rh", "6c", 0, 0, 0.2604], ["Sn", "6c", 0, 0, 0.3898]]}}, "values": {"formation_energy_eV_per_atom": -0.539, "energy_above_hull_meV_per_atom": 65, "cohesive_energy_eV_per_atom": 4.29, "band_gap_eV": 0.0, "states_at_fermi_level_per_eV_per_atom": 0.58, "unenhanced_sommerfeld_coefficient_mJ_per_K2_per_mol_of_atoms": 1.36, "density_g_per_cm3": 8.02, "volume_Å3_per_atom": 17.6, "magnetic_order": "none", "formation_energy_with_spin_orbit_eV_per_atom": -0.535, "band_gap_with_spin_orbit_eV": 0.0, "states_at_fermi_level_with_spin_orbit_per_eV_per_atom": 0.58, "dimensions_of_bonding": 3, "is_polar": false, "nearest_neighbours_Å": {"Rh–Sn": 2.62, "Mg–Rh": 2.75}, "neighbours": {"Mg": "5 Rh (1 at 2.75, 1 at 2.77 and 3 at 2.87 Å), 3 Mg at 3.00 Å and 3 Sn at 3.04 Å", "Rh1": "2 Mg at 2.77 Å, 6 Sn at 2.85 Å and 6 Rh at 3.01 Å", "Rh2": "4 Sn (3 at 2.62 and 1 at 2.72 Å), 4 Mg (1 at 2.75 and 3 at 2.87 Å) and 3 Rh at 3.01 Å", "Sn": "7 Rh (3 at 2.62, 1 at 2.72 and 3 at 2.85 Å) and 3 Mg at 3.04 Å"}, "shortest_distances_of_other_pairs_Å": {"Sn–Sn": 3.52}, "lowest_mixture_of_other_formulas": [{"formula": "MgRh2Sn", "space_group": "Fm-3m", "share_of_atoms": 0.714, "formation_energy_eV_per_atom": -0.668, "structure_is_from": "the Materials Project"}, {"formula": "MgRhSn2", "space_group": "Cmcm", "share_of_atoms": 0.143, "formation_energy_eV_per_atom": -0.402, "structure_is_by_analogy": true}, {"formula": "Mg2RhSn", "space_group": "P6_3/mmc", "share_of_atoms": 0.143, "formation_energy_eV_per_atom": -0.479, "structure_is_from": "OQMD"}], "energy_above_that_mixture_meV_per_atom": 64}, "notes_on_the_results": {"notes": ["The crystal lies 65 meV per atom above another structure of this formula, one from OQMD in space group R3m. That structure has a formation energy of −0.604 eV per atom and 17.4 Å³ per atom, and is listed with 7 atoms in its primitive cell. On its own mesh of k-points, that structure's gap is zero in r²SCAN.", "No lower state came from starting with parallel or opposed spins."]}, "run_times": {"relaxation_and_ground_state": ["The learned potential PET-MAD, first guess at the structure, which DFT may not use (7 atoms): 10 s on 4 vCPUs (Intel Xeon).", "r²SCAN single point, 7 runs: from 11 s (7 atoms, 256 k-points, light settings) to 27 s (14 atoms, 128 k-points, spin-polarised, light settings) on 4 vCPUs (Intel Xeon), summing to 2.2 min.", "r²SCAN single point, 2 runs (14 atoms, 128 k-points, spin-polarised, light settings): 9 to 10 s each on 16 vCPUs (AMD EPYC).", "r²SCAN relaxation (7 atoms, 320 k-points, 6 steps): 25 s on 4 vCPUs (Intel Xeon).", "r²SCAN relaxation (7 atoms, 864 k-points, 5 steps): 14 s on 16 vCPUs (Intel Xeon).", "r²SCAN single point with band energies (7 atoms, 392 k-points, bands at 213 k-points): 28 s on 4 vCPUs (Intel Xeon).", "r²SCAN single point with density of states (7 atoms, 196 k-points, 1,568-point k-mesh for the density of states): 15 s on 4 vCPUs (Intel Xeon).", "r²SCAN+SOC single point with density of states (7 atoms, 196 k-points, 1,568-point k-mesh for the density of states): 14 s on 16 vCPUs (AMD EPYC).", "Together these used 27 vCPU-minutes."]}}